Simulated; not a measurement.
{"formula": "NbMn2Pt3", "space_group": "P4/mmm", "property": "magnetocrystalline anisotropy and orbital moments", "method": {"name": "r²SCAN with spin–orbit coupling, in the projected form, by second variation, summed by tetrahedra", "program": "dft", "known_error": "On 20 ferromagnetic metals in our tests, given their measured structures and orders, it had the measured easy direction for 16 and the anisotropy constant within a factor of two for 10, but another order can reverse its sign. r²SCAN has no unique form for spins that can tilt. On 60 random magnets with small cells, in the DFT code but with smearing, older PAW data and coarser k-meshes, the spin–orbit part in its multicollinear form, which we trust less, differed from the projected form's by a median of 21%, and had the other sign for 6. In the projected form, second variation came within 10% of self-consistent runs for 56 of the 58 of those that had both."}, "notes": ["In the calculated order, spins are opposed in all of the Mn–Mn pairs at 2.82 Å and in none at 3.68 Å. The real crystal's pattern can be another.", "With so heavy an element, second variation can be a third off a self-consistent result.", "The anisotropy is for 0 K, and includes the dipolar energy. We haven't tested the orbital moments against measurements.", "The remaining notes are on the crystal's structure and ground state.", "r²SCAN can give a metal moments that are too large, or that the real one lacks, and can choose the wrong order.", "r²SCAN's large moments on Mn made several metals' volumes over 5% too large in our tests."], "values": {"anisotropy_constant_MJ_per_m3": 1.39, "anisotropy_energy_meV_per_magnetic_atom": 0.4, "easy_axis": "c", "direction_is_clear_of_the_k_point_error": true, "orbital_moments_μB": {"spins along c": {"Nb": -0.023, "Mn": 0.023}, "spins along [110]": {"Nb": 0.006, "Mn": 0.023}}}, "structure": {"cell": {"a": 2.824, "c": 11.451}, "sites": [["Nb", "1a", 0, 0, 0], ["Mn", "2g", 0, 0, 0.3395], ["Pt", "1d", 0.5, 0.5, 0.5], ["Pt", "2h", 0.5, 0.5, 0.1745]], "relaxed_in": "r²SCAN", "starting_structure": "a calculated one from the Alexandria database"}, "ground_state": {"method": "r²SCAN", "program": "dft", "energy_above_hull_meV_per_atom": 9, "magnetic_order": "antiferromagnetic"}, "notes_on_the_results": {"notes": ["Spin–orbit coupling is added to the collinear state by second variation. In r²SCAN the spin moments within atomic spheres are Nb ±0.20, Mn ±4.05 μB.", "The easy axis is c. Spins at right angles to it, along [110], cost 0.397 meV per magnetic atom more, so K = 1.39 MJ/m³, to within about 0.05 from the k-points and how they are summed.", "In meV per magnetic atom, the energy along [110] less that along c is made of +0.305 from spin–orbit coupling in second variation with smearing, −0.003 from removing the smearing and +0.094 from the dipolar fields between the atoms (without a sample's shape). Half the change in each element's spin–orbit energy is Nb −0.031, Mn −0.246, Pt +0.391. That splits what two elements cause together equally between them, and would add up to the first part if second order were exact. Here the shares add up to +0.114, which is far from it, so they are at best a rough guide to which element causes the anisotropy.", "Orbital moments are means over a site's atoms, projected on orthogonalised (Löwdin) atomic orbitals, in second variation, and positive where parallel to the atom's spin.", "The dipolar part is summed over the spin density of the run without spin–orbit coupling. It leaves out each atom's field on itself, taking an atom to be all the points that lie nearest to it.", "In its projected form, r²SCAN sees the spin density only along the direction that is being tested, so a tilt of the spins away from that direction has no exchange field.", "By the DFT code's own check, second variation's spin–orbit part may be off even in sign, through terms of higher order in the coupling or too coarse a k-mesh.", "The finest k-mesh has 5,400 points. The directions' energies are summed on it by tetrahedra, which have no smearing but converge more slowly with the k-mesh. The density, the spin and orbital moments and the elements' shares have a Gaussian smearing of 0.1 eV. The PAW data and the cutoff, of 627 eV, are the defaults of the DFT code."]}, "run_times": {"this_property": ["r²SCAN single point (12 atoms, 200 k-points, spin-polarised): 93 s on 4 vCPUs (Intel Xeon).", "NumPy and SciPy, dipolar sum over the spin density: 23 s on 4 vCPUs (Intel Xeon).", "r²SCAN single point with force-theorem magnetic anisotropy, continued from the converged state, 2 runs (12 atoms, 200 k-points, spin-polarised): 18 min (1,600-point k-mesh for the non-self-consistent bands) and 37 min (5,400-point k-mesh for the non-self-consistent bands) on 4 vCPUs (Intel Xeon).", "Together these used 3.8 vCPU-hours."]}}